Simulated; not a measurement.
{"formula": "PaMn2Si2C", "space_group": "P4/mmm", "property": "plasma frequency and Fermi velocity", "method": {"name": "r²SCAN", "program": "The DFT code and BoltzTraP2 26.3.1", "known_error": "In our tests on 28 metals, its plasma frequencies missed the measured ones by 13% in the median and were mostly too high, most of all in the magnets Fe and FeSn, at 1.7 and 2.6 times the measured."}, "notes": ["BoltzTraP2 interpolated the bands from 546 irreducible k-points. The sums over the Fermi surface are at 300 K, without spin–orbit coupling. The plasma frequency is Drude's, unscreened. All electrons are taken to have one mean free path λ, which isn't calculated. Correlations that make electrons heavier are left out.", "In reality an actinide's 5f bands are much changed by spin–orbit coupling and by correlation, which are left out, so these figures are only a rough guide wherever those bands reach the Fermi level.", "These are the figures of the magnetic order that is given, and can change much with that order.", "The remaining notes are on the crystal's structure and ground state.", "Few compounds of Pa have been made, so a missing competing phase is likelier than usual.", "DFT can miss strong correlation in the 5f bands of protactinium, so the real states at the Fermi level may be quite different.", "r²SCAN can give a metal moments that are too large, or that the real one lacks, and can choose the wrong order."], "caution": "The crystal's structure or ground state is in some doubt; see the notes after the results.", "structure": {"cell": {"a": 3.998, "c": 5.166}, "sites": [["Pa", "1a", 0, 0, 0], ["Mn", "2e", 0, 0.5, 0.5], ["Si", "2h", 0.5, 0.5, 0.2245], ["C", "1b", 0, 0, 0.5]], "relaxed_in": "r²SCAN", "starting_structure": "a calculated one from the Alexandria database"}, "values": {"plasma_frequency_eV": 2.59, "rms_fermi_velocity_1e5_m_per_s": 2.43, "resistivity_times_mean_free_path_1e-16_ohm_m2": 19.8, "lowest_plasma_frequency_eV": 2.34, "highest_plasma_frequency_eV": 3.04, "resistivity_times_mean_free_path_along_best_axis_1e-16_ohm_m2": 15.1, "resistivity_times_mean_free_path_along_worst_axis_1e-16_ohm_m2": 23.4}, "ground_state": {"method": "r²SCAN", "program": "dft", "energy_above_hull_meV_per_atom": 4, "magnetic_order": "antiferromagnetic"}, "notes_on_the_results": {"notes": ["The plasma frequency is 2.34 eV in the ab plane and 3.04 along c, with a root mean square of 2.59. On their own k-mesh, these sums have 0.60 states per eV and atom at the Fermi level.", "The resistivity times λ is 23.4 × 10⁻¹⁶ Ω m² in the ab plane and 15.1 along c, with a harmonic mean of 19.8.", "The remaining notes are on the crystal's structure and ground state.", "In its magnetic order, a distortion strains the crystal by up to 0.3%, which is averaged out in the structure that is given."]}, "run_times": {"this_property": ["r²SCAN single point with band energies, 5 runs (12 atoms, 576 k-points, spin-polarised): from 28 s (bands at 220 k-points) to 1.7 min (bands at 320 k-points) on 16 vCPUs, summing to 4.4 min.", "BoltzTraP2, band interpolation and Boltzmann transport, 3 runs (12 atoms, 12 bands): from 4 s (91 irreducible k-points) to 8 s (546 irreducible k-points) on 4 vCPUs (AMD EPYC), summing to 19 s.", "Together these used 71 vCPU-minutes."]}}